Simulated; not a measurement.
{"formula": "CeO2", "space_group": "Fm-3m", "property": "relaxed structure and ground state", "method": {"name": "B3LYP", "program": "dft", "in_general": "The crystal is relaxed with density functional theory in a plane-wave PAW code, using B3LYP, a hybrid functional that was fitted to molecules, with a fifth of exact exchange, with spin. DFT starts from a learned potential's guess (PET-MAD or PET-OMat) where that lies near the starting structure, and from the starting structure too where the guess goes far. A few collinear magnetic orders are tried wherever a moment survives, and the relaxation keeps the starting symmetry unless such an order lowers it. All this is at 0 K, for perfectly ordered crystals, without zero-point energy, spin–orbit coupling, a Hubbard U or long-range dispersion forces. Here r²SCAN relaxes each crystal first and searches its magnetic orders. B3LYP then relaxes it again on a coarser k-mesh, and its energy is corrected to the usual mesh by the change that r²SCAN shows between the two. In HSE06, where we tested it, that leaves an error of about 2 meV per atom in an insulator, and up to 20 in a metal. Where both functionals give a crystal no moments and a gap of over 0.15 eV, and r²SCAN shows that the coarser mesh displaces its structure, that is corrected in the same way.", "caveats": ["Elemental Ce has several states of the f electrons in B3LYP, and we haven't checked that the lowest is found. So a formation energy is less sure than usual."]}, "notes": ["Elemental Ce has several states of the f electrons in B3LYP, and we haven't checked that the lowest is found. So a formation energy is less sure than usual."], "structure": {"cell": {"a": 5.462}, "sites": [["Ce", "4a", 0, 0, 0], ["O", "8c", 0.25, 0.25, 0.25]], "relaxed_in": "B3LYP", "starting_structure": "a measured one from the Crystallography Open Database", "before_relaxation": {"space_group": "Fm-3m", "cell": {"a": 5.41}, "sites": [["Ce", "4a", 0, 0, 0], ["O", "8c", 0.25, 0.25, 0.25]]}}, "values": {"volume_Å3_per_atom": 13.58, "density_g_per_cm3": 7.01, "formation_energy_eV_per_atom": -3.617, "band_gap_eV": 3.71, "least_direct_gap_eV": 3.85, "magnetic_order": "none"}, "measured": ["Measured at 295 K: a = 5.410 Å (Artini et al., Inorganic Chemistry, 2015; COD 4343161). The relaxed volume is 2.9% larger."], "notes_on_the_results": {"notes": ["Relaxed CeO₂: space group Fm-3m, 3 atoms in the primitive cell, 13.58 Å³ per atom, 7.01 g/cm³", "Neighbours: Ce has 8 O at 2.37 Å [CeO₈ cube]. O has 4 Ce at 2.37 Å. The shortest Ce–Ce distance is 3.86 Å.", "Formation energy: −3.617 eV per atom, from double hcp Ce (space group P6_3/mmc, ferromagnetic in the lowest state that our search found in B3LYP; B3LYP puts this form 18 meV per atom lower than fcc Ce) and O₂ molecules.", "Magnetism: no moments.", "r²SCAN had relaxed the crystal to 13.40 Å³ per atom.", "Band gap (B3LYP): 3.71 eV, indirect, from a point near k = (0.53, 0.53, 0) to L. The least direct gap is 3.85 eV, at a point near k = (0.56, 0.56, 0). On this structure r²SCAN's gap is 2.15 eV, and its least direct gap is 2.25 eV. Here k is in the reciprocal axes of the conventional cell."]}, "run_times": {"this_calculation": ["r²SCAN single point, 4 runs (3 atoms): from 1 s (5×5×5 k-mesh) to 6 s (1,024 k-points) on 4 vCPUs (Intel Xeon), summing to 12 s.", "r²SCAN relaxation (3 atoms, 6×6×6 k-mesh, 4 steps): 3 s on 4 vCPUs (AMD EPYC 9R45).", "B3LYP relaxation (3 atoms, 5×5×5 k-mesh, 4 steps): 57 s on 16 vCPUs (Intel Xeon).", "r²SCAN single point with band energies, 2 runs (3 atoms, 6×6×6 k-mesh): 2 s (bands at 69 k-points) and 4 s (bands at 22 k-points) on 4 vCPUs (Intel Xeon).", "B3LYP single point with band energies (3 atoms, 6×6×6 k-mesh, bands at 4 k-points): 90 s on 16 vCPUs (Intel Xeon).", "Together these used 41 vCPU-minutes."]}}